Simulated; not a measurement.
{"formula": "InAsSe3", "space_group": "Cmc2_1", "property": "one free layer's structure and bands, and the energy to peel it off the crystal", "method": {"name": "r²SCAN+rVV10, with HSE06 for the gap that is marked so", "program": "dft", "known_error": "In our tests its exfoliation energies lay within the wide scatter of measurements for three crystals and 35% under the one measurement for a fourth, the gaps of 11 monolayers were on average a fifth narrower than tunnelling spectra give on a substrate (which itself narrows them), and the ionisation energies of three dichalcogenides were within 0.15 eV of the usual values on a substrate, so that with the narrow gaps their affinities came out 0.4 to 0.6 eV too large, while wide-gap BN's ionisation energy was 1.5 eV too small. Those tests were all without HSE06."}, "notes": ["X lies along the layer's a, and Y along its b.", "The layer's values leave out spin–orbit coupling.", "The shortest contact between the crystal's layers is Se–Se.", "The layer was relaxed with about 14 Å of vacuum between its images, keeping its symmetry, and wasn't tested for distortions or unstable vibrations. Its cell is converged to about 0.3% by its stress, with any steps made between relaxations in fixed cells.", "The space group and the ground state are the bulk crystal's, as are the sizes of the errors in the later notes, though their warnings about the method hold for the layer too."], "caution": "Some of these results are doubtful; see the notes after them.", "structure": {"free_layer": {"layer_group_in_its_standard_setting": "pm2_1n", "cell": {"a": 3.839, "b": 6.614, "gamma": 90.0}, "columns": ["element", "x", "y", "height_Å"], "atoms": [["In", 0.5, 0.4995, -1.705], ["In", 0.0, 0.9995, 1.705], ["As", 0.0, 0.999, -1.991], ["As", 0.5, 0.499, 1.991], ["Se", 0.5, 0.1592, -3.319], ["Se", 0.0, 0.6766, -3.23], ["Se", 0.5, 0.8463, -0.005], ["Se", 0.0, 0.3463, 0.005], ["Se", 0.5, 0.1766, 3.23], ["Se", 0.0, 0.6592, 3.319]], "relaxed_in": "r²SCAN+rVV10"}, "bulk_crystal": {"cell": {"a": 3.855, "b": 19.414, "c": 6.598}, "sites": [["In", "4a", 0, 0.162, 0], ["As", "4a", 0, 0.3522, 0.0001], ["Se", "4a", 0, 0.0791, 0.3424], ["Se", "4a", 0, 0.2502, 0.6535], ["Se", "4a", 0, 0.4164, 0.3236]], "relaxed_in": "r²SCAN+rVV10", "starting_structure": "a calculated one from the Alexandria database"}}, "values": {"exfoliation_energy_meV_per_Å2": 17.5, "exfoliation_energy_meV_per_atom": 44, "exfoliation_energy_from_a_better_stacking_meV_per_Å2": 18.5, "layer_band_gap_eV": 1.23, "layer_gap_is_direct": false, "layer_least_direct_gap_eV": 1.75, "layer_valence_top_at": "a point 0.4 of the way from Γ to X", "layer_conduction_bottom_at": "Γ", "layer_band_gap_hse06_eV": 1.48, "layer_ionisation_energy_eV": 5.71, "layer_electron_affinity_eV": 4.48, "layer_magnetic_order": "none", "layer_thickness_between_outermost_nuclei_Å": 6.64, "layer_strain_when_freed_percent": {"least": -0.4, "greatest": 0.2}, "layer_spacing_in_the_crystal_Å": 9.71, "shortest_contact_between_layers_Å": 3.7}, "ground_state": {"method": "r²SCAN+rVV10", "program": "dft", "energy_above_hull_meV_per_atom": 4, "magnetic_order": "none"}, "notes_on_the_results": {"notes": ["By an estimate from runs of rigid layers, the crystal would gain 1.0 meV/Å² by sliding its layers to another stacking.", "Where the edges lie is less sure than the gap, since other valleys may come close.", "In HSE06, by the DFT code, at the same positions and without spin–orbit coupling, the layer's gap is 1.48 eV, indirect by 0.62 eV. The crystal's gap in HSE06 is 1.22 eV.", "The remaining notes are on the crystal's structure and ground state.", "The crystal's relaxation moved far from the starting structure.", "At its size, the gap in r²SCAN+rVV10 is typically 20 to 40% too narrow, by our tests, and can be under half the real one."]}, "run_times": {"this_property": ["r²SCAN+rVV10 single point, 6 runs (10 atoms): from 22 s (24 k-points, cell with vacuum) to 48 s (160 k-points) on 4 vCPUs, summing to 3.5 min.", "r²SCAN+rVV10 single point, 20 runs (10 atoms, 160 k-points): 13 to 20 s each on 16 vCPUs (AMD EPYC), summing to 5.4 min.", "r²SCAN+rVV10 relaxation in a fixed cell, 4 runs (10 atoms, 40 k-points, cell with vacuum): from 15 s (5 steps) to 20 s (4 steps) on 16 vCPUs (AMD EPYC), summing to 68 s.", "r²SCAN+rVV10 single point with band energies, 2 runs (10 atoms, 24 k-points, cell with vacuum): 15 s (bands at 44 k-points) and 16 s (bands at 43 k-points) on 16 vCPUs (AMD EPYC).", "r²SCAN+rVV10 single point with band energies (10 atoms, 24 k-points, bands at 20 k-points, cell with vacuum): 38 s on 4 vCPUs (AMD EPYC).", "HSE06 single point with band energies (10 atoms, 30 k-points, bands at 4 k-points): 41 s on 32 vCPUs (AMD EPYC).", "HSE06 single point with band energies (10 atoms, 80 k-points, bands at 6 k-points): 71 s on 16 vCPUs (AMD EPYC).", "Together these used 2.8 vCPU-hours."]}}